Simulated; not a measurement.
{"formula": "MnRhVO6", "space_group": "P-31c", "property": "band gap", "method": {"name": "HSE06, without phonons or spin–orbit coupling", "program": "dft", "known_error": "In our tests on 44 magnetic insulators of 3d metals, HSE06 missed the measured gap, mostly an edge of absorption, by 0.7 eV on average, and was usually too wide."}, "notes": ["Whether the gap is direct is judged in the zone of the magnetic cell, which is twice as large as the crystal's primitive cell and folds its bands.", "The remaining notes are on the crystal's structure and ground state.", "r²SCAN+U can choose the wrong magnetic order, or give one to a crystal that really has none."], "values": {"band_gap_eV": 1.7, "gap_type": "indirect", "least_direct_gap_eV": 1.75, "sizes_of_the_largest_moments_within_atomic_spheres_μB": {"Mn": 2.61}}, "structure": {"cell": {"a": 4.768, "c": 8.678}, "sites": [["Mn", "2b", 0, 0, 0], ["Rh", "2c", "1/3", "2/3", 0.25], ["V", "2d", "2/3", "1/3", 0.25], ["O", "12i", 0.0207, 0.3384, 0.6242]], "relaxed_in": "r²SCAN+U (U = 1.7 eV on Mn and 1 eV on V)", "starting_structure": "a calculated one from the Alexandria database"}, "ground_state": {"method": "r²SCAN+U", "program": "dft", "energy_above_hull_meV_per_atom": 86, "band_gap_eV": 0.81, "magnetic_order": "antiferromagnetic"}, "run_times": {"this_property": ["HSE06 single point with band energies (36 atoms, 24 k-points, bands at 9 k-points, spin-polarised): 3.5 min on 16 vCPUs (Intel Xeon)."]}}